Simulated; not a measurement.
{"formula": "InGaF6", "space_group": "R-3", "property": "spin–orbit splittings at the band edges", "method": {"name": "r²SCAN with spin–orbit coupling", "program": "dft", "known_error": "In our tests on 11 semiconductors with no atom heavier than tellurium, r²SCAN's split-off energies were typically 5% under the measured ones (in Carrier and Wei, arXiv:cond-mat/0403409), while its gaps are usually too narrow, and its spin splittings have had only one test against measurement (Sakano et al., arXiv:1205.3005)."}, "notes": ["The bands, and so the gap, were made self-consistent with spin–orbit coupling, with no atom moved.", "The crystal has an inversion, which with time reversal keeps every level twofold, so no band's spins are split.", "Coordinates of k are in the reciprocal axes of the conventional cell.", "The remaining notes are on the crystal's structure and ground state.", "The gap of a halide in r²SCAN is typically 25 to 35% too narrow, by our tests."], "structure": {"cell": {"a": 5.102, "c": 13.812}, "sites": [["In", "3a", 0, 0, 0], ["Ga", "3b", 0, 0, 0.5], ["F", "18f", 0.0191, 0.3793, 0.246]], "relaxed_in": "r²SCAN", "starting_structure": "a calculated one from the Alexandria database"}, "values": {"r²SCAN_gap_without_the_coupling_eV": 5.53, "r²SCAN_gap_with_the_coupling_eV": 5.53, "valence_top_at": "zone-boundary point k = (0, 0.5, 1)", "conduction_bottom_at": "Γ", "valence_spin_splitting_meV": 0, "valence_spin_splitting_coefficient_α_eV_Å": 0, "conduction_spin_splitting_meV": 0, "conduction_spin_splitting_coefficient_α_eV_Å": 0}, "ground_state": {"method": "r²SCAN", "program": "dft", "energy_above_hull_meV_per_atom": 0, "magnetic_order": "none"}, "notes_on_the_results": {"notes": ["Without the coupling, neither edge is a threefold level that lies clear of the other bands, so no split-off energy is given."]}, "run_times": {"this_property": ["r²SCAN+SOC single point with band energies (8 atoms, 98 k-points, with a search for the band edges over many further k-points): 7 s on 16 vCPUs (AMD EPYC)."]}}